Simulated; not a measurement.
{"formula": "C22H24N2O6S", "space_group": "P1", "property": "orbital make-up of the electronic states", "method": {"name": "r²SCAN+rVV10, with Löwdin's projections of the states", "program": "our DFT code", "known_error": "In our tests on 61 crystals, our DFT code and VASP agreed within 0.05 eV on a centre and 1 point on a share nine times in ten, but another choice of orbitals often changes a share by 10 to 60% of itself, and typically moves a centre by 0.1 eV, or by 0.3 for an early metal's d and 0.7 for a metal's p."}, "notes": ["Our DFT code projects the states on free atoms' orbitals, made orthogonal by Löwdin's method, and our own script averages over energy, so counts and shares are approximate.", "A shell's centre is the mean energy of the middle 80% of its filled states, over all its element's atoms, and its marks are the means around their 10% and 90% points. Its count includes its share of the bonds, so a formally empty shell has one too.", "Energies are from the valence-band top, and states are counted down to −12 eV. A shell may have gaps between its marks, so its centre is a mean and needn't be a level. Weight in a distant band can pull a mark far out, and the centre too.", "The shares of the highest filled and the lowest empty state are means over any states that are degenerate with them. Those within 0.3 eV can differ, since a flatter band nearby can outweigh that state.", "The rest of the states lies in shells that aren't named, such as most elements' outer s, or in no orbital, as between the atoms.", "The remaining notes are on the crystal's structure and ground state.", "In a crystal of molecules, the gap in r²SCAN+rVV10 was typically 35 to 45% narrower than by G₀W₀ in our tests."], "caution": "Some of these results are doubtful; see the notes after them.", "structure": {"cell": {"a": 7.707, "b": 7.958, "c": 8.722, "alpha": 103.64, "beta": 93.78, "gamma": 91.35}, "sites": [["C", "1a", 0, 0, 0], ["C", "1a", 0.0033, 0.1951, 0.0122], ["C", "1a", 0.0655, 0.8718, 0.2116], ["C", "1a", 0.1354, 0.9489, 0.1089], ["C", "1a", 0.1529, 0.8125, 0.3419], ["C", "1a", 0.157, 0.4648, 0.9892], ["C", "1a", 0.1725, 0.27, 0.9679], ["C", "1a", 0.2188, 0.1838, 0.8008], ["C", "1a", 0.3625, 0.4599, 0.4799], ["C", "1a", 0.3906, 0.2846, 0.4241], ["C", "1a", 0.4191, 0.7723, 0.4758], ["C", "1a", 0.4424, 0.5822, 0.414], ["C", "1a", 0.4991, 0.2305, 0.3022], ["C", "1a", 0.548, 0.5265, 0.2891], ["C", "1a", 0.5769, 0.3519, 0.2336], ["C", "1a", 0.6563, 0.5261, 0.8439], ["C", "1a", 0.697, 0.3696, 0.7474], ["C", "1a", 0.7115, 0.6802, 0.8089], ["C", "1a", 0.7959, 0.3728, 0.6207], ["C", "1a", 0.8081, 0.6809, 0.6792], ["C", "1a", 0.8524, 0.5246, 0.5843], ["C", "1a", 0.8728, 0.8453, 0.1816], ["H", "1a", 0.0142, 0.9309, 0.8769], ["H", "1a", 0.0546, 0.4934, 0.9069], ["H", "1a", 0.1117, 0.1894, 0.7135], ["H", "1a", 0.1243, 0.5243, 0.1094], ["H", "1a", 0.2498, 0.0482, 0.7882], ["H", "1a", 0.2727, 0.9754, 0.1039], ["H", "1a", 0.2785, 0.2503, 0.0511], ["H", "1a", 0.2783, 0.5275, 0.9693], ["H", "1a", 0.2779, 0.5023, 0.5752], ["H", "1a", 0.333, 0.2494, 0.7701], ["H", "1a", 0.3279, 0.1897, 0.4754], ["H", "1a", 0.3495, 0.7977, 0.5832], ["H", "1a", 0.5431, 0.8457, 0.4985], ["H", "1a", 0.5219, 0.0939, 0.26], ["H", "1a", 0.5789, 0.5297, 0.9437], ["H", "1a", 0.6075, 0.6225, 0.2369], ["H", "1a", 0.6605, 0.3091, 0.1377], ["H", "1a", 0.6544, 0.2472, 0.7687], ["H", "1a", 0.8029, 0.8979, 0.286], ["H", "1a", 0.8372, 0.7066, 0.14], ["H", "1a", 0.8451, 0.8008, 0.6492], ["H", "1a", 0.8945, 0.2215, 0.9354], ["H", "1a", 0.9274, 0.5215, 0.4835], ["H", "1a", 0.9798, 0.2593, 0.1342], ["O", "1a", 0.0748, 0.7413, 0.4273], ["O", "1a", 0.3254, 0.8448, 0.3576], ["O", "1a", 0.5287, 0.8414, 0.0317], ["O", "1a", 0.6408, 0.0034, 0.843], ["O", "1a", 0.7813, 0.0747, 0.5463], ["O", "1a", 0.9428, 0.2117, 0.4176], ["N", "1a", 0.8361, 0.9396, 0.0568], ["N", "1a", 0.8429, 0.2081, 0.5204], ["S", "1a", 0.6639, 0.8786, 0.937]], "relaxed_in": "r²SCAN+rVV10", "starting_structure": "a measured one from the Crystallography Open Database"}, "values": {"filled_shells": {"C 2p": {"electrons_per_atom": 2.9, "centre_eV": -4.36, "lower_mark_eV": -8.9, "upper_mark_eV": -0.9}, "H 1s": {"electrons_per_atom": 0.7, "centre_eV": -5.01, "lower_mark_eV": -10.0, "upper_mark_eV": -1.9}, "O 2p": {"electrons_per_atom": 4.5, "centre_eV": -3.36, "lower_mark_eV": -7.6, "upper_mark_eV": -1.1}, "N 2p": {"electrons_per_atom": 2.7, "centre_eV": -5.54, "lower_mark_eV": -9.2, "upper_mark_eV": -0.4}, "S 3p": {"electrons_per_atom": 1.5, "centre_eV": -6.95, "lower_mark_eV": -10.0, "upper_mark_eV": -4.1}}, "shares_within_0.3_eV_of_the_valence_band_top_percent": {"C 2p": 75, "N 2p": 11, "H 1s": 7, "O 2p": 6, "the rest": 2}, "shares_within_0.3_eV_of_the_conduction_band_bottom_percent": {"O 2p": 40, "C 2p": 32, "N 2p": 24, "H 1s": 1, "the rest": 3}, "shares_of_the_highest_filled_state_percent": {"C 2p": 58, "N 2p": 21, "H 1s": 13, "O 2p": 5, "the rest": 3}, "shares_of_the_lowest_empty_state_percent": {"O 2p": 40, "C 2p": 32, "N 2p": 24, "S 3p": 1, "H 1s": 1, "the rest": 3}}, "ground_state": {"method": "r²SCAN+rVV10", "program": "our DFT code", "energy_above_hull_meV_per_atom": 270, "magnetic_order": "none"}, "notes_on_the_results": {"notes": ["What a shell has below the lowest energy that is counted, as in the 2s bands of N, O and F, is left out, so its count can be short. That limit may run through a band here, so the marks and centres of H 1s and S 3p may depend on it."]}, "run_times": {"this_property": ["Our DFT code, r²SCAN+rVV10 single point with density of states (55 atoms, 48 k-points, 392-point k-mesh for the density of states): 3.9 min on 16 vCPUs (AMD EPYC)."]}}